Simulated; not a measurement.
{"formula": "MgAl2S4", "space_group": "Pnma", "property": "Seebeck coefficient against doping and temperature", "of": {"carriers": "holes"}, "method": {"name": "Boltzmann equation at a constant relaxation time, on HSE06's bands with spin–orbit coupling, as our own script fitted them to its levels and r²SCAN's", "program": "Our DFT code and BoltzTraP2 26.3.1", "known_error": "In our only tests with gaps over 1 eV in r²SCAN, on three oxides and TiCoSb, whose gaps reach 2.2 eV, it fell short of all 14 measured coefficients, typically by a third. Our checks add no k-points between the lines that a note describes, so a value can occasionally be off by several times what they show, above all where many bands cross near an edge, as in a supercell."}, "notes": ["Each mass is that of one parabolic band with as many holes and the same conductivity or Seebeck coefficient.", "The values without an axis are for grains of all orientations side by side.", "While one sign of carrier conducts, the coefficient depends on how the relaxation time changes with energy, and not on its length. The second set of values has scattering in proportion to the density of states, which in doped crystals missed measurements by more, nearly always falling short, and sometimes had the wrong sign.", "Doping only moves the Fermi level in the static crystal's bands, which is crude at 10²¹ per cm³. Phonon drag and polarons are left out, and whether the crystal can be so doped or so heated isn't calculated.", "The remaining notes are on the crystal's structure and ground state.", "The gap in r²SCAN is typically 20 to 30% too narrow, by our tests."], "caution": "Some of these results are doubtful; see the notes after them.", "structure": {"cell": {"a": 12.549, "b": 7.234, "c": 5.925}, "sites": [["Mg", "4c", 0.2347, 0.25, 0.4979], ["Al", "4a", 0, 0, 0], ["Al", "4c", 0.4149, 0.25, 0.91], ["S", "4c", 0.0739, 0.25, 0.7711], ["S", "4c", 0.4158, 0.25, 0.2868], ["S", "8d", 0.158, 0.5048, 0.2396]], "relaxed_in": "r²SCAN", "starting_structure": "a measured one from the Crystallography Open Database"}, "values": {"net_doping_per_cm3": [1e+18, 1e+19, 1e+20, 1e+21], "seebeck_coefficient_microvolt_per_K": {"300 K": [673, 475, 280, 110], "600 K": [757, 559, 362, 172], "900 K": [797, 598, 400, 205]}, "seebeck_coefficient_with_scattering_by_density_of_states_microvolt_per_K": {"300 K": [621, 423, 230, 76], "600 K": [708, 510, 314, 130], "900 K": [754, 555, 358, 165]}, "seebeck_coefficient_by_axis_microvolt_per_K": {"a": {"300 K": [652, 454, null, null], "600 K": [745, 547, 350, 166], "900 K": [792, 594, 396, 203]}, "b": {"300 K": [692, 494, 300, 117], "600 K": [765, 566, 368, 172], "900 K": [797, 598, 400, 201]}, "c": {"300 K": [672, 474, 279, 110], "600 K": [762, 563, 366, 178], "900 K": [806, 607, 409, 215]}}, "conductivity_over_relaxation_time_1e18_per_ohm_m_s": {"300 K": [0.016, 0.16, 1.6, 15], "600 K": [0.015, 0.15, 1.5, 14], "900 K": [0.013, 0.13, 1.3, 12]}, "conductivity_over_relaxation_time_by_axis_1e18_per_ohm_m_s": {"a": {"300 K": [0.019, 0.19, null, null], "600 K": [0.015, 0.15, 1.5, 13], "900 K": [0.013, 0.13, 1.3, 12]}, "b": {"300 K": [0.02, 0.2, 2.0, 22], "600 K": [0.02, 0.2, 2.0, 20], "900 K": [0.018, 0.18, 1.8, 17]}, "c": {"300 K": [0.0092, 0.092, 0.91, 8.7], "600 K": [0.0085, 0.085, 0.85, 8.2], "900 K": [0.0077, 0.077, 0.77, 7.4]}}, "fermi_level_below_the_valence_band_top_eV": {"300 K": [-0.14, -0.08, -0.02, 0.08], "600 K": [-0.33, -0.21, -0.09, 0.05], "900 K": [-0.55, -0.37, -0.19, 0.01]}, "conductivity_mass_in_electron_masses": {"300 K": [1.8, 1.8, 1.8, 1.8], "600 K": [1.9, 1.9, 1.9, 2.0], "900 K": [2.2, 2.2, 2.2, 2.3]}, "seebeck_mass_in_electron_masses": {"300 K": [4.0, 4.0, 4.0, 4.0], "600 K": [3.9, 3.9, 3.9, 3.7], "900 K": [3.5, 3.5, 3.5, 3.3]}, "highest_power_factor_over_relaxation_time_1e10_W_per_m_K2_s": {"300 K": 19, "600 K": 41, "900 K": 51}, "doping_at_that_power_factor_per_cm3": {"300 K": 6e+20, "600 K": 1e+21, "900 K": 1e+21}, "seebeck_coefficient_at_that_power_factor_microvolt_per_K": {"300 K": 140, "600 K": 172, "900 K": 205}, "gap_of_these_bands_eV": 4.06}, "ground_state": {"method": "r²SCAN", "program": "our DFT code", "energy_above_hull_meV_per_atom": 0, "magnetic_order": "none"}, "notes_on_the_results": {"notes": ["The bands are r²SCAN's, corrected by a fit to HSE06's own levels at 35 k-points. Near the edges the fit misses a point that is left out of it by about 6 meV, on average.", "The bands have a gap of 4.06 eV, against a gap of 3.53 eV in r²SCAN with spin–orbit coupling.", "The sums count the calculated bands' states within 1.2 eV of the band edges, with BoltzTraP2's limit on the Fermi function's argument (fd._FD_XMAX) set to 60. For the second set, our script finds the mean squared velocity at each energy in bins of 0.005 meV, on up to eight randomly shifted k-meshes.", "BoltzTraP2 interpolated the bands from 287 k-points that symmetry leaves distinct, and misses further points near the edges by about 3 meV. The crystal's lattice planes lie up to 12.5 Å apart, so each k-point near a band edge was put on a line of 12 across the zone, at right angles to those planes. As a check, the sums were repeated with lines of half as many, and with a Fourier series that is smoother from one line to the next, each time with other random shifts. That changes the given tables of Seebeck coefficients and conductivities by 5% or less, with a coefficient's size taken as at least 86 μV/K and at most 500. Any that it changes by over 5%, or doesn't give, is null, as is an axis's coefficient wherever its conductivity is. So is any mass or power factor that rests on one, or itself changes by over 10%, or whose best doping isn't settled.", "The highest power factor is sought among the dopings of 10¹⁷ to 10²¹ per cm³ that give the coefficient the carriers' own sign, and leave the Fermi level within 0.5 eV of the gap. At 600 and 900 K it is still rising at one of those limits.", "The remaining notes are on the crystal's structure and ground state.", "Only estimates put some other structures of this formula higher, so one may still be lower. They rest on stored DFT results in ABINIT's r²SCAN, shifted by a fit to the scale of our DFT code's r²SCAN. Only the shift depends on structures that a learned potential relaxed."]}, "run_times": {"this_property": ["Our DFT code, r²SCAN+SOC single point with band energies, 8 runs (28 atoms, 16 k-points): from 16 s (bands at 5 k-points) to 6.3 min (bands at 76 k-points) on 16 vCPUs, summing to 13 min.", "Gaussian-process model of a hybrid's correction to the bands, 3 runs: 1 to 2 s each on 4 vCPUs (Intel Xeon), summing to 5 s.", "Our DFT code, HSE06+SOC single point with band energies, 3 runs (28 atoms, 8 k-points, light settings): from 2.6 min to 3.0 min (both of those: bands at 9 k-points) on 32 vCPUs (AMD EPYC), summing to 8.5 min.", "BoltzTraP2, band interpolation and Boltzmann transport, 3 runs (28 atoms, 24 bands): from 19 s (287 irreducible k-points) to 25 s (194 irreducible k-points) on 4 vCPUs (AMD EPYC), summing to 65 s.", "Together these used 8.0 vCPU-hours."]}}